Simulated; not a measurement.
{"formula": "AuAsO3", "space_group": "C2/m", "property": "Seebeck coefficient against doping and temperature", "of": {"carriers": "holes"}, "method": {"name": "Boltzmann equation at a constant relaxation time, on HSE06's bands with spin–orbit coupling, as our own script fitted them to its levels and r²SCAN's", "program": "The DFT code and BoltzTraP2 26.3.1", "known_error": "In our tests on five undoped semimetals at 300 K, it had the wrong sign in two, and missed the measured coefficients by 8 to 79 μV/K, while it gave another, Fe₂VAl, a false gap of about 1 eV. In later tests with the DFT code on ScAs and WSi₂, whose bands overlap by over 1 eV, it had the right signs, and missed their small coefficients by up to 7 μV/K. In our tests on 16 doped crystals with gaps under 1 eV in r²SCAN, it missed 66 measured coefficients by 20 μV/K in the median, and nine in ten by under 70."}, "notes": ["BoltzTraP2 interpolated the bands from 197 k-points that symmetry leaves distinct, and misses further points near the edges by about 1 meV.", "The undoped values hang on the gap, and the coefficient above all on the assumption that electrons and holes have the same relaxation time. At 300 K they hold only for a perfect crystal, since a real one's defects can outnumber so few carriers.", "Each mass is that of one parabolic band with as many holes and the same conductivity or Seebeck coefficient. Those are of the holes alone, and count the undoped crystal's own among them.", "The values without an axis are for grains of all orientations side by side. In so low a symmetry the axes are the conductivity's principal ones, which are found anew at each doping and temperature.", "While one sign of carrier conducts, the coefficient depends on how the relaxation time changes with energy, and not on its length. The second set of values has scattering in proportion to the density of states, which in doped crystals missed measurements by more, nearly always falling short, and sometimes had the wrong sign.", "The highest power factor is sought among the dopings of 10¹⁷ to 10²¹ per cm³ that give the coefficient the carriers' own sign, and leave the Fermi level within 0.5 eV of the gap.", "Doping only moves the Fermi level in the static crystal's bands, which is crude at 10²¹ per cm³. Phonon drag and polarons are left out, and whether the crystal can be so doped or so heated isn't calculated."], "caution": "Some of these results are doubtful; see the notes after them.", "values": {"net_doping_per_cm3": [1e+18, 1e+19, 1e+20, 1e+21], "seebeck_coefficient_microvolt_per_K": {"300 K": [478, 288, 114, 29], "600 K": [-43, 300, 188, 58], "900 K": [-84, 42, 224, 85]}, "seebeck_coefficient_with_scattering_by_density_of_states_microvolt_per_K": {"300 K": [422, 246, 77, 12], "600 K": [-236, 133, 140, 27], "900 K": [-198, -150, 142, 43]}, "seebeck_coefficient_by_axis_microvolt_per_K": {"best conducting": {"300 K": [480, 288, 114, 28], "600 K": [-64, 306, 188, 56], "900 K": [-113, 28, 224, 82]}, "second": {"300 K": [476, 284, 109, 30], "600 K": [9, 309, 183, 60], "900 K": [-41, 85, 224, 88]}, "third": {"300 K": [480, 292, 119, 31], "600 K": [-64, 274, 196, 61], "900 K": [-75, 18, 226, 87]}}, "conductivity_over_relaxation_time_1e18_per_ohm_m_s": {"300 K": [0.032, 0.32, 3.1, 26], "600 K": [0.19, 0.34, 3.0, 25], "900 K": [0.89, 0.84, 2.9, 25]}, "conductivity_over_relaxation_time_by_axis_1e18_per_ohm_m_s": {"best conducting": {"300 K": [0.045, 0.45, 4.3, 36], "600 K": [0.26, 0.48, 4.2, 35], "900 K": [1.2, 1.2, 4.1, 34]}, "second": {"300 K": [0.033, 0.33, 3.1, 24], "600 K": [0.16, 0.33, 2.9, 24], "900 K": [0.74, 0.74, 2.8, 23]}, "third": {"300 K": [0.018, 0.18, 1.8, 18], "600 K": [0.14, 0.21, 1.8, 17], "900 K": [0.67, 0.63, 1.9, 17]}}, "undoped_seebeck_coefficient_microvolt_per_K": {"300 K": -208, "600 K": -124, "900 K": -97}, "undoped_seebeck_coefficient_with_scattering_by_density_of_states_microvolt_per_K": {"300 K": -447, "600 K": -263, "900 K": -201}, "undoped_seebeck_coefficient_by_axis_microvolt_per_K": {"best conducting": {"300 K": -242, "600 K": -152, "900 K": -127}, "second": {"300 K": -132, "600 K": -77, "900 K": -56}, "third": {"300 K": -235, "600 K": -128, "900 K": -86}}, "undoped_conductivity_over_relaxation_time_1e18_per_ohm_m_s": {"300 K": 0.0043, "600 K": 0.2, "900 K": 0.9}, "undoped_conductivity_over_relaxation_time_by_axis_1e18_per_ohm_m_s": {"best conducting": {"300 K": 0.006, "600 K": 0.28, "900 K": 1.3}, "second": {"300 K": 0.0038, "600 K": 0.17, "900 K": 0.75}, "third": {"300 K": 0.0031, "600 K": 0.15, "900 K": 0.68}}, "undoped_carriers_of_each_sign_per_cm3": {"300 K": 4.1e+16, "600 K": 2e+18, "900 K": 9.6e+18}, "fermi_level_below_the_valence_band_top_eV": {"300 K": [-0.08, -0.02, 0.07, 0.35], "600 K": [-0.17, -0.1, 0.04, 0.34], "900 K": [-0.2, -0.16, 0.0, 0.33]}, "conductivity_mass_in_electron_masses": {"300 K": [0.88, 0.88, 0.91, 1.1], "600 K": [0.93, 0.93, 0.95, 1.1], "900 K": [0.98, 0.98, 0.99, 1.1]}, "seebeck_mass_in_electron_masses": {"300 K": [0.93, 0.92, 0.91, 0.97], "600 K": [0.93, 0.93, 0.94, 0.99], "900 K": [0.95, 0.95, 0.96, 0.99]}, "highest_power_factor_over_relaxation_time_1e10_W_per_m_K2_s": {"300 K": 4.1, "600 K": 11, "900 K": 20}, "doping_at_that_power_factor_per_cm3": {"300 K": 7e+19, "600 K": 2e+20, "900 K": 4e+20}, "seebeck_coefficient_at_that_power_factor_microvolt_per_K": {"300 K": 138, "600 K": 129, "900 K": 135}, "gap_of_these_bands_eV": 0.3}, "structure": {"cell": {"a": 4.976, "b": 8.406, "c": 6.325, "beta": 104.47}, "sites": [["Au", "4g", 0, 0.1719, 0], ["As", "4h", 0, 0.3397, 0.5], ["O", "4i", 0.4386, 0, 0.6721], ["O", "8j", 0.1333, 0.1871, 0.3377]], "relaxed_in": "r²SCAN", "starting_structure": "a calculated one from the Open Quantum Materials Database"}, "ground_state": {"method": "r²SCAN", "program": "dft", "energy_above_hull_meV_per_atom": 57, "magnetic_order": "none"}, "notes_on_the_results": {"notes": ["The bands are r²SCAN's, corrected by a fit to HSE06's own levels at 46 k-points. Near the edges the fit misses a point that is left out of it by about 4 meV, on average.", "The bands have a gap of 0.30 eV, against an overlap of 0.04 eV in r²SCAN with spin–orbit coupling. HSE06 was made self-consistent on a thin k-mesh, which can widen a narrow gap by about 0.05 eV.", "Within 0.3 eV of their top, the valence bands have maxima at Γ (one valley).", "If the real crystal has a gap, even HSE06 may leave it too narrow or closed, since the structure was relaxed without one, which can move the bonds that set it.", "The undoped crystal's own electrons and holes change the coefficient by 10 μV/K or more up to 10¹⁹ per cm³ at 600 K and up to 10²⁰ at 900 K, and the second set's often at heavier doping and lower temperature too. Those values, of which some even have their sign reversed, hang on the gap, and on giving electrons and holes the same relaxation time.", "The remaining notes are on the crystal's structure and ground state.", "The ground state's bands, in r²SCAN, touch or overlap only slightly, and that functional can close a real gap."]}, "run_times": {"this_property": ["r²SCAN+SOC single point with band energies, 7 runs (10 atoms, 420 k-points): from 23 s (bands at 115 k-points) to 53 s (bands at 114 k-points) on 16 vCPUs (Intel Xeon), summing to 3.9 min.", "Gaussian-process model of a hybrid's correction to the bands, 3 runs: 1 s each on 4 vCPUs (Intel Xeon), summing to 3 s.", "HSE06+SOC single point with band energies, 2 runs (10 atoms, 30 k-points, light settings): 45 s (bands at 19 k-points) and 79 s (bands at 15 k-points) on 16 vCPUs (Intel Xeon).", "BoltzTraP2, band interpolation and Boltzmann transport (10 atoms, 2 bands, 197 irreducible k-points): 3 s on 4 vCPUs (Intel Xeon).", "BoltzTraP2, band interpolation and search for valleys (10 atoms, 2 bands, 197 irreducible k-points): 3 s on 4 vCPUs (Intel Xeon).", "Together these used 95 vCPU-minutes."]}}